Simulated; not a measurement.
{"formula": "Ag2ThBr8", "space_group": "C2/m", "property": "band gap", "method": {"name": "HSE06, without phonons or spin–orbit coupling, but for the values that name the coupling", "program": "dft", "known_error": "In our tests on 80 compounds of Cu or Ag, HSE06 missed the measured gap by 0.35 eV on average, and was usually too narrow."}, "notes": ["The change that spin–orbit coupling makes to the gap is from HSE06 made self-consistent with it.", "Coordinates of k are in the reciprocal axes of the conventional cell."], "structure": {"cell": {"a": 10.885, "b": 10.73, "c": 6.936, "beta": 111.57}, "sites": [["Ag", "4i", 0.1457, 0, 0.604], ["Th", "2a", 0, 0, 0], ["Br", "4i", 0.2568, 0, 0.3273], ["Br", "4i", 0.4276, 0, 0.826], ["Br", "8j", 0.0848, 0.1918, 0.7952]], "relaxed_in": "r²SCAN+rVV10", "starting_structure": "a calculated one from the Alexandria database"}, "values": {"band_gap_eV": 2.72, "gap_type": "direct", "valence_top_at": "zone-boundary point k = (0.5, 0.5, 0)", "conduction_bottom_at": "zone-boundary point k = (0.5, 0.5, 0)", "least_direct_gap_eV": 2.72, "band_gap_with_spin_orbit_eV": 2.69, "least_direct_gap_with_spin_orbit_eV": 2.69}, "ground_state": {"method": "r²SCAN+rVV10", "program": "dft", "energy_above_hull_meV_per_atom": 84, "band_gap_eV": 1.82, "band_gap_with_spin_orbit_eV": 1.79, "magnetic_order": "none"}, "run_times": {"this_property": ["HSE06 single point with band energies (11 atoms, 36 k-points, bands at 5 k-points): 37 s on 16 vCPUs (Intel Xeon).", "HSE06 single point (11 atoms, 12 k-points): 7 s on 16 vCPUs (AMD EPYC).", "HSE06+SOC single point (11 atoms, 12 k-points): 44 s on 16 vCPUs (AMD EPYC).", "Together these used 23 vCPU-minutes."]}}